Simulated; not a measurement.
{"formula": "K2GaNp3O12", "space_group": "P-1", "property": "magnetic ordering temperature, exchange couplings and magnons", "method": {"name": "r²SCAN linear response, with a classical Monte Carlo", "program": "The DFT code and UppASD 6.0.2", "known_error": "Our tests had too few crystals with such spins to give its error."}, "notes": ["The spins are turned slightly, with all the electrons free to relax, and the energy is mapped on E = −Σ J e·e over pairs of unit vectors, so a positive J favours parallel spins.", "The response is on a k-mesh of 108 points, with 192 empty bands and a smearing of 0.05 eV.", "The response leaves out the U with which the crystal was relaxed.", "The Curie–Weiss temperature is much rougher than an ordering temperature, and can have the wrong sign where couplings compete.", "With the same couplings, quantum spins S would have mean-field and Curie–Weiss temperatures (S + 1)/S times as large as these classical ones.", "An element's sites are numbered as they come in the structure.", "The remaining notes are on the crystal's structure and ground state.", "The ground state's moments on neptunium are the spins alone, without the orbital moments that spin–orbit coupling brings. The real moments on neptunium, and their order, may be quite different, or they may vanish.", "With spin–orbit coupling a gap in r²SCAN+U is usually too narrow, so it needn't be nearer the real one than the gap without.", "r²SCAN+U can choose the wrong magnetic order, or give one to a crystal that really has none.", "With a U, an order of the f orbitals can distort a crystal far more than it really does."], "caution": "Some of these results are doubtful; see the notes after them.", "structure": {"cell": {"a": 7.346, "b": 7.385, "c": 7.402, "alpha": 64.5, "beta": 64.62, "gamma": 64.28}, "sites": [["K", "2i", 0.4932, 0.6848, 0.6846], ["Ga", "1a", 0, 0, 0], ["Np", "1b", 0, 0, 0.5], ["Np", "1c", 0, 0.5, 0], ["Np", "1d", 0.5, 0, 0], ["O", "2i", 0.0582, 0.6992, 0.0529], ["O", "2i", 0.0641, 0.0523, 0.6937], ["O", "2i", 0.075, 0.7021, 0.6565], ["O", "2i", 0.3001, 0.9376, 0.9474], ["O", "2i", 0.3116, 0.3382, 0.9374], ["O", "2i", 0.3332, 0.9482, 0.3119]], "relaxed_in": "r²SCAN+U (U = 1 eV on Np)", "starting_structure": "a calculated one from the Alexandria database"}, "values": {"curie_temperature_K": null}, "ground_state": {"method": "r²SCAN+U", "program": "dft", "energy_above_hull_meV_per_atom": 91, "magnetic_order": "ferrimagnetic"}, "notes_on_the_results": {"notes": ["Because of the f moments of Np, none of the figures below is given as a value.", "In this calculation it is an insulator. Its spins are Np3 1.01 and Np2 1.01 μB, with what they induce around them. Spin–orbit coupling is left out, and the functional describes the f moments of Np badly, so what follows may be far from the truth.", "The chief couplings in meV, each with the first atom's number of such neighbours and how their spins lie: Np3–Np2 −2.04 (2 at 3.92 Å, opposed), −0.40 (2 at 6.24 Å, opposed); Np3–Np3 +0.05 (2 at 7.89 Å, parallel), 0.00 (2 at 7.89 Å, parallel).", "All of one atom's couplings add up to: Np3 +5.01, Np2 +4.98 meV. In such a sum each counts as positive where it favours this order. The model fades them out between 7 and 14 Å, and each sum is of the faded ones, though the chief couplings are given whole. In the model, parallel spins lie 4.9 meV per spin above this order, with the structure held.", "In the model this order is stable against every small turn, so no spiral, canting or other order lies lower.", "In a classical Monte Carlo (UppASD) it orders at 8.8 K, against 19 K in mean field. The Curie–Weiss temperature is −19 K for these classical spins.", "Magnons, by UppASD's linear spin-wave theory without anisotropy: their band is 10 meV wide, and long waves travel at 5.4 km/s in the fastest direction and 1.2 in the slowest.", "In our tests this response put near neighbours' couplings up to about 4 meV too far in favour of the order that it started from. With couplings as weak as these, that can decide whether the order is stable, and raise its temperature and its magnons' energies and speeds.", "The remaining notes are on the crystal's structure and ground state.", "The crystal's relaxation began in space group R-3m with 18 atoms in the primitive cell, and didn't keep that symmetry.", "Its opposed Np moments are equal, as in an antiferromagnet, and it counts as ferrimagnetic only because no symmetry relates their sites."]}, "run_times": {"this_property": ["r²SCAN single point (18 atoms, 48 k-points, spin-polarised, light settings): 30 s on 16 vCPUs (Intel Xeon).", "r²SCAN single point with exchange couplings (18 atoms, 108 k-points, spin-polarised): 10 min on 32 vCPUs (Intel Xeon).", "UppASD, classical Heisenberg Monte Carlo temperature scan with the model's ground state and spin waves (2 spins and 78 couplings per cell, supercells of some thousands of spins): 29 s on 16 vCPUs (AMD EPYC).", "Together these used 5.8 vCPU-hours."]}}